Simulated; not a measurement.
{"material": "amorphous SiO₂/largely crystalline HfO₂ with an oxide layer of 50% Ac and 50% Sn", "family": "dipole layers between amorphous silica and largely crystalline hafnia", "design": {"dopant": "Ac", "codopant": "Sn", "share": 50}, "added_cations_1e14_per_cm2": {"Ac": 3.63, "Sn": 3.63}, "method": "Learned potentials made this structure. NEP89 quenched the two films, and PET-MAD relaxed them, and then, with every mass set to 25 u, melted the middle of the stack at 5000 K, held it at 3200 K for 4.5 ps, cooled it to 1400 K in 9 ps and then to 100 K, and relaxed it. r²SCAN at 500 eV (PAW, Γ point, dipole correction) then relaxed it for up to 12 steps, towards 0.12 eV/Å. Atoms tagged 0 stayed where the potentials put them, and those tagged 2 moved as one body. The undoped stacks' and crystalline oxides' values were calculated beforehand in the DFT code, with the same PAW files. A threshold shift is the vacuum step of a blank, which is the same stack with a layer of HfO₂, less this stack's.", "check_against_measurements": "This method missed its check: for six elements, differences between mean shifts were 0.32 V off, where 0.25 was allowed and predicting no change gives 0.44. That supports a large change's direction, and not its size. The other quantities are unchecked. No measured shift was compared for Ac. No measured shift was compared for Sn.", "limits": "There is no silicon channel, gate metal or fixed charge, and the layer was put at the interface by hand. The potentials have no explicit long-range electrostatics. PET-MAD's energies favour large dipoles more than r²SCAN's do, so it probably exaggerates differences between layers. The slab's free faces can set its gap. The melt's height is fixed by an assumed volume for each oxide, which the added thickness mostly repeats.", "note": "This is one small glass. Its step scatters from glass to glass by 0.6 to 1.2 V, depending on the layer, so only the mean of many is a prediction. A state's shares are as the DFT code divides it among the atoms, and another division would give other shares.", "zero_of_the_shifts": "The blank only adds HfO₂ to HfO₂, which should shift nothing, yet its vacuum step lies 0.26 ± 0.05 V from that of the stack with no layer, for an unknown cause. So the zero of these shifts is unsure by about that much, and those from the blank were mostly more negative than the measured ones.", "threshold_shift_of_all_cells_V": {"mean": -0.503, "standard_error": 0.077, "cells": 111, "mean_from_the_stack_with_no_layer": -0.244}, "r2SCAN": {"vacuum_step_hafnia_less_silica_eV": -1.385, "slab_gap_eV": 3.709, "highest_filled_state_shares": {"O": 0.93, "Si": 0.03, "Hf": 0.0, "Sn": 0.0, "Ac": 0.03}, "lowest_empty_state_shares": {"O": 0.6, "Si": 0.06, "Hf": 0.03, "Sn": 0.28, "Ac": 0.03}, "threshold_shift_V": -0.237, "largest_force_left_eV_per_angstrom": 0.119, "dopants": {"Ac": {"effective_coordination_number": 5.32, "oxygen_bond_angstrom": 2.495, "share_of_its_oxygens_on_Si": 0.35, "share_of_its_oxygens_on_Hf": 0.47}, "Sn": {"effective_coordination_number": 5.06, "oxygen_bond_angstrom": 2.024, "share_of_its_oxygens_on_Si": 0.48, "share_of_its_oxygens_on_Hf": 0.43}}, "Si_O_Si_bridges": 41, "oxygens_on_one_Si": 14, "O_O_bonds": 0}, "structure_from_the_learned_potentials": {"cell_angstrom": [10.5, 10.5, 30.0], "elements": "O Si O Si O O O Si Si Si Si O O O O O O O Si O O O O O O O O Si Si O O O Si Si Si Si O O O O O Si O Si Si O O Si O O O Si Si Si O O Si O O O O O O O O O O Si Si O O Si O O O O Hf O Hf O Hf O O O O O O O Hf O O O O Hf O Hf Hf Hf Hf Hf O O O O O O O O Hf Hf O O O O O O O O Hf Hf O O Hf O Hf O O Hf O Hf O Hf O O Hf O Hf O Hf Hf O Hf O O Sn Sn O O Sn O O Ac O O Ac Ac Ac O O O O O O O Sn O", "tags": "1110001101110111100011001101110100101100111100011110000000010000010000011221121111111212211212212211222212111121112221121222222221121121221211221111111111111111111111", "positions_angstrom": [[8.689, 4.604, 12.583], [2.051, 3.368, 11.374], [7.259, 5.936, 14.537], [8.991, 2.382, 6.567], [5.299, 9.043, 7.466], [9.316, 6.219, 5.481], [4.286, 3.134, 15.042], [10.341, 10.284, 10.617], [4.609, 7.704, 8.049], [0.401, 6.809, 13.802], [8.536, 4.959, 14.197], [10.176, 0.021, 12.154], [9.418, 9.768, 7.828], [1.44, 10.329, 10.204], [6.89, 5.755, 9.971], [0.112, 6.347, 12.227], [4.327, 5.162, 9.769], [3.86, 3.095, 8.354], [1.38, 1.75, 6.926], [6.755, 5.609, 5.473], [0.45, 3.628, 11.808], [4.865, 7.67, 9.626], [10.026, 8.776, 5.48], [5.055, 3.831, 6.214], [4.525, 5.423, 14.085], [7.012, 2.182, 10.383], [8.08, 2.36, 7.921], [5.373, 6.27, 10.338], [9.951, 5.004, 11.615], [10.328, 8.173, 14.413], [10.437, 7.407, 7.679], [2.909, 3.811, 12.686], [5.292, 5.45, 6.147], [2.692, 6.386, 6.498], [2.547, 0.836, 9.635], [8.342, 5.941, 9.107], [5.038, 6.607, 11.888], [9.49, 5.293, 10.08], [0.071, 2.704, 6.839], [8.96, 0.892, 5.862], [2.01, 4.259, 10.024], [4.275, 3.864, 13.594], [1.974, 0.889, 13.931], [3.382, 0.079, 13.707], [9.948, 10.167, 6.33], [8.339, 5.241, 7.666], [8.464, 3.611, 5.648], [7.788, 1.348, 9.198], [9.184, 0.772, 9.867], [2.026, 6.66, 13.924], [4.647, 0.872, 13.027], [4.161, 2.634, 6.832], [5.199, 0.071, 7.981], [8.218, 5.172, 6.047], [0.951, 0.298, 6.328], [2.693, 2.35, 6.16], [10.4, 7.28, 6.048], [2.547, 5.174, 7.591], [3.906, 0.121, 8.959], [10.086, 8.745, 10.147], [8.208, 7.57, 8.948], [5.4, 6.366, 7.514], [3.919, 6.022, 5.464], [6.625, 0.3, 8.689], [1.715, 1.569, 8.489], [2.698, 1.932, 10.888], [4.995, 1.237, 6.855], [9.597, 8.398, 8.678], [3.162, 4.442, 8.919], [3.12, 7.67, 7.392], [1.366, 6.71, 5.646], [5.72, 6.182, 15.025], [8.825, 0.643, 15.667], [1.919, 9.677, 24.532], [1.92, 6.179, 24.536], [0.171, 7.835, 18.759], [4.068, 4.464, 20.462], [1.918, 2.676, 24.532], [6.685, 9.627, 18.967], [7.909, 4.38, 18.78], [4.039, 0.818, 20.444], [2.69, 7.827, 18.825], [2.876, 2.5, 17.257], [5.497, 6.128, 20.844], [8.022, 7.72, 18.672], [4.324, 4.429, 22.523], [6.084, 2.68, 17.148], [9.574, 4.435, 22.522], [3.07, 7.928, 24.108], [5.461, 9.631, 20.86], [8.193, 6.153, 20.638], [9.578, 7.927, 22.523], [0.227, 6.178, 20.82], [3.067, 0.927, 24.105], [6.845, 0.93, 22.719], [1.522, 6.173, 19.251], [0.484, 9.677, 23.003], [5.735, 6.179, 23.007], [4.13, 7.912, 20.415], [9.316, 7.917, 20.317], [9.571, 0.934, 22.52], [1.599, 4.429, 22.718], [9.611, 9.681, 24.471], [9.609, 2.682, 24.472], [2.915, 6.155, 20.719], [9.612, 6.179, 24.478], [8.236, 9.68, 20.338], [0.031, 1.396, 18.723], [1.561, 9.532, 19.084], [9.353, 4.394, 20.412], [6.849, 4.43, 22.717], [0.576, 2.28, 15.779], [2.976, 2.749, 20.577], [2.821, 4.61, 18.646], [4.321, 0.928, 22.522], [7.172, 6.178, 24.536], [4.362, 9.68, 24.48], [5.533, 3.542, 12.646], [4.451, 3.827, 17.029], [8.316, 0.929, 24.104], [2.956, 9.551, 20.656], [4.362, 6.176, 24.476], [8.321, 7.928, 24.107], [1.604, 7.928, 22.716], [3.067, 4.426, 24.106], [7.168, 2.681, 24.534], [6.852, 7.927, 22.718], [5.731, 2.68, 23.006], [7.17, 9.678, 24.533], [9.358, 0.996, 20.336], [0.229, 9.707, 20.685], [5.732, 9.678, 23.007], [8.216, 2.691, 20.652], [5.51, 7.861, 18.936], [0.482, 2.679, 23.003], [5.378, 0.81, 18.941], [8.319, 4.429, 24.106], [1.596, 0.928, 22.716], [1.628, 2.711, 19.101], [0.484, 6.18, 23.007], [5.449, 2.685, 20.855], [6.768, 6.159, 19.199], [4.326, 7.934, 22.525], [4.358, 2.678, 24.475], [2.094, 1.037, 16.059], [6.636, 2.612, 19.214], [3.237, 9.165, 12.958], [2.503, 0.825, 19.07], [6.171, 1.797, 12.091], [8.378, 3.559, 14.946], [5.212, 7.682, 14.684], [9.42, 8.995, 16.417], [5.429, 5.575, 16.49], [7.425, 1.122, 13.375], [9.191, 2.737, 17.047], [9.856, 1.676, 13.644], [6.234, 0.752, 15.536], [9.974, 5.645, 14.623], [7.936, 1.106, 18.701], [0.274, 2.735, 20.859], [6.972, 9.572, 16.997], [3.802, 0.046, 15.345], [1.204, 9.988, 17.033], [0.231, 4.415, 18.812], [3.792, 7.314, 13.279], [5.364, 4.413, 18.89]]}, "structure_after_r2SCAN": {"cell_angstrom": [10.5, 10.5, 30.0], "elements": "O Si O Si O O O Si Si Si Si O O O O O O O Si O O O O O O O O Si Si O O O Si Si Si Si O O O O O Si O Si Si O O Si O O O Si Si Si O O Si O O O O O O O O O O Si Si O O Si O O O O Hf O Hf O Hf O O O O O O O Hf O O O O Hf O Hf Hf Hf Hf Hf O O O O O O O O Hf Hf O O O O O O O O Hf Hf O O Hf O Hf O O Hf O Hf O Hf O O Hf O Hf O Hf Hf O Hf O O Sn Sn O O Sn O O Ac O O Ac Ac Ac O O O O O O O Sn O", "tags": "1110001101110111100011001101110100101100111100011110000000010000010000011221121111111212211212212211222212111121112221121222222221121121221211221111111111111111111111", "positions_angstrom": [[8.81, 4.611, 12.566], [2.11, 3.338, 11.367], [7.443, 5.773, 14.562], [8.991, 2.382, 6.567], [5.299, 9.043, 7.466], [9.316, 6.219, 5.481], [4.46, 2.943, 14.95], [10.358, 10.24, 10.59], [4.609, 7.704, 8.049], [0.635, 6.723, 13.684], [8.766, 4.879, 14.193], [10.154, -0.099, 12.122], [9.418, 9.768, 7.828], [1.453, 10.316, 10.191], [6.907, 5.72, 9.932], [0.348, 6.229, 12.128], [4.334, 5.163, 9.746], [3.86, 3.095, 8.354], [1.38, 1.75, 6.926], [6.755, 5.609, 5.473], [0.498, 3.542, 11.763], [4.883, 7.65, 9.623], [10.026, 8.776, 5.48], [5.055, 3.831, 6.214], [4.698, 5.271, 14.066], [7.097, 2.172, 10.376], [8.08, 2.36, 7.921], [5.407, 6.242, 10.311], [10.046, 4.948, 11.557], [10.655, 8.142, 14.206], [10.437, 7.407, 7.679], [2.966, 3.755, 12.692], [5.292, 5.45, 6.147], [2.692, 6.386, 6.498], [2.558, 0.826, 9.628], [8.342, 5.941, 9.107], [5.178, 6.526, 11.873], [9.514, 5.283, 10.053], [0.071, 2.704, 6.839], [8.96, 0.892, 5.862], [2.035, 4.26, 10.038], [4.378, 3.739, 13.542], [2.235, 0.674, 13.788], [3.634, -0.111, 13.486], [9.948, 10.167, 6.33], [8.339, 5.241, 7.666], [8.464, 3.611, 5.648], [7.816, 1.328, 9.185], [9.216, 0.733, 9.829], [2.231, 6.468, 13.915], [4.792, 0.626, 12.621], [4.161, 2.634, 6.832], [5.199, 0.071, 7.981], [8.218, 5.172, 6.047], [0.951, 0.298, 6.328], [2.693, 2.35, 6.16], [10.4, 7.28, 6.048], [2.547, 5.174, 7.591], [3.906, 0.121, 8.959], [10.131, 8.698, 10.127], [8.208, 7.57, 8.948], [5.4, 6.366, 7.514], [3.919, 6.022, 5.464], [6.625, 0.3, 8.689], [1.715, 1.569, 8.489], [2.731, 1.916, 10.863], [4.995, 1.237, 6.855], [9.597, 8.398, 8.678], [3.162, 4.442, 8.919], [3.12, 7.67, 7.392], [1.366, 6.71, 5.646], [5.898, 5.977, 15.037], [9.162, 0.378, 15.602], [2.467, 9.211, 24.418], [2.468, 5.713, 24.422], [0.697, 7.386, 18.632], [4.574, 4.013, 20.359], [2.465, 2.21, 24.418], [7.198, 9.168, 18.898], [8.392, 3.949, 18.699], [4.536, 0.363, 20.337], [3.227, 7.363, 18.696], [3.351, 2.013, 17.198], [6.022, 5.67, 20.752], [8.542, 7.277, 18.607], [4.872, 3.963, 22.408], [6.498, 2.276, 17.031], [10.121, 3.969, 22.407], [3.617, 7.462, 23.993], [5.99, 9.173, 20.755], [8.727, 5.704, 20.557], [10.125, 7.461, 22.409], [0.766, 5.734, 20.709], [3.614, 0.461, 23.99], [7.392, 0.464, 22.605], [2.039, 5.726, 19.122], [1.031, 9.211, 22.888], [6.282, 5.713, 22.892], [4.645, 7.444, 20.297], [9.861, 7.468, 20.205], [10.118, 0.468, 22.406], [2.147, 3.963, 22.604], [10.158, 9.215, 24.356], [10.156, 2.215, 24.358], [3.428, 5.697, 20.602], [10.16, 5.713, 24.364], [8.77, 9.227, 20.248], [0.485, 0.988, 18.607], [2.094, 9.062, 18.949], [9.868, 3.945, 20.31], [7.396, 3.964, 22.602], [1.02, 2.035, 15.758], [3.493, 2.312, 20.455], [3.331, 4.165, 18.514], [4.868, 0.462, 22.408], [7.719, 5.712, 24.421], [4.909, 9.214, 24.366], [5.568, 3.44, 12.514], [4.839, 3.434, 16.946], [8.863, 0.463, 23.99], [3.483, 9.075, 20.534], [4.909, 5.71, 24.361], [8.868, 7.462, 23.992], [2.152, 7.462, 22.602], [3.614, 3.96, 23.992], [7.715, 2.215, 24.419], [7.399, 7.461, 22.604], [6.278, 2.214, 22.892], [7.718, 9.211, 24.419], [9.86, 0.553, 20.223], [0.763, 9.245, 20.56], [6.28, 9.212, 22.893], [8.724, 2.254, 20.531], [6.025, 7.397, 18.839], [1.029, 2.213, 22.889], [5.836, 0.333, 18.808], [8.866, 3.963, 23.992], [2.143, 0.462, 22.601], [2.115, 2.249, 18.989], [1.031, 5.714, 22.892], [5.964, 2.203, 20.754], [7.294, 5.718, 19.129], [4.874, 7.468, 22.411], [4.905, 2.212, 24.36], [2.467, 0.716, 15.902], [7.092, 2.159, 19.088], [3.42, 8.941, 12.819], [2.962, 0.375, 19.041], [6.344, 1.726, 12.097], [8.782, 3.476, 14.942], [5.39, 7.493, 14.745], [9.876, 8.691, 16.33], [5.659, 5.256, 16.455], [7.598, 1.099, 13.389], [9.587, 2.425, 16.985], [10.125, 1.569, 13.616], [6.621, 0.253, 15.505], [10.157, 5.674, 14.573], [8.383, 0.645, 18.641], [0.791, 2.269, 20.764], [7.454, 9.084, 16.932], [4.143, -0.185, 15.088], [1.732, 9.615, 16.928], [0.732, 3.972, 18.726], [3.982, 7.154, 13.305], [5.869, 3.959, 18.809]]}, "run_times": ["melt and quench of 2 cells with the learned potential PET-MAD, 64 runs (166 atoms): 2,729 to 7,114 s each on 4 vCPUs (AMD EPYC, Intel Xeon).", "r²SCAN relaxation, 127 runs (166 atoms): 375 to 3,554 s each on 16 vCPUs (AMD EPYC, Intel Xeon).", "HSE06 single point, 3 runs (166 atoms): 745 to 1,917 s each on 16 vCPUs (AMD EPYC, Intel Xeon)."]}